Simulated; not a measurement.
{"material": "amorphous Si₆₇La₁₉Al₁₄ oxynitride with 60% N", "nominal_atomic_percent": {"Al": 5.81, "La": 7.88, "N": 35.12, "O": 23.41, "Si": 27.78}, "how_its_cells_were_made": "The learned potential PET-MAD-S 1.6 cooled 6 melts of about 101 atoms (starting temperature 3700 to 4200 K) at 81 to 92 K/ps, with its pressure corrected to DFT's, to 45% of their starting temperature, and then to 300 K in a few ps. VASP, in r²SCAN+rVV10 without spin, then relaxed each glass's atoms and volume at 0 K. Springs kept the hot anions from pairing. So fast a quench leaves more disorder than a real glass has, and the composition may really crystallise or unmix.", "cell": "Number 1 of 6. One cell's values scatter about the glass's.", "atoms_in_the_cell": {"Al": 6, "La": 8, "N": 36, "O": 23, "Si": 28}, "structure": {"method": "A learned potential's quench, last relaxed in r²SCAN+rVV10 by our DFT code.", "cubic_cell_side_angstrom": 10.735, "positions_angstrom": {"Al": [[5.9, 10.11, 1.34], [8.04, 8.25, 2.74], [9.53, 2.58, 0.09], [3.16, 3.9, 7.58], [1.89, 2.85, 4.36], [3.64, 8.65, 9.78]], "La": [[9.88, 10.27, 6.24], [6.84, 8.51, 7.59], [6.31, 3.01, 9.27], [0.79, 6.27, 4.87], [4.71, 1.48, 6.18], [8.72, 2.77, 4.81], [0.11, 9.94, 10.21], [0.92, 5.54, 10.03]], "N": [[8.79, 1.45, 9.31], [4.41, 0.42, 2.28], [0.94, 6.27, 7.38], [7.97, 3.45, 7.28], [7.73, 8.98, 5.32], [8.5, 9.36, 9.43], [5.2, 10.15, 4.81], [2.73, 9.23, 3.65], [7.16, 0.37, 0.45], [7.44, 4.29, 3.24], [5.36, 3.17, 1.37], [3.66, 3.08, 3.53], [3.64, 5.68, 7.29], [10.39, 2.17, 7.01], [9.71, 1.12, 1.49], [9.41, 7.92, 6.72], [0.58, 3.27, 0.74], [6.72, 7.08, 3.41], [4.99, 3.52, 7.26], [2.41, 9.4, 0.7], [0.36, 3.9, 3.78], [4.55, 5.7, 2.34], [4.7, 10.1, 10.62], [3.7, 9.86, 8.3], [2.31, 2.77, 6.27], [1.9, 3.35, 8.91], [2.99, 4.44, 0.36], [9.44, 7.41, 3.69], [6.43, 0.06, 8.42], [2.97, 1.72, 0.75], [8.1, 5.82, 5.45], [10.28, 7.46, 9.51], [7.36, 10.02, 2.79], [5.38, 5.17, 4.95], [1.09, 7.32, 2.16], [9.02, 7.93, 1.17]], "O": [[4.46, 1.67, 8.97], [2.37, 10.56, 6.07], [7.29, 0.9, 5.32], [9.86, 3.67, 9.38], [2.72, 5.35, 4.42], [0.59, 8.87, 5.09], [7.38, 1.85, 2.7], [0.88, 9.4, 7.98], [4.9, 8.74, 2.39], [5.14, 7.68, 9.29], [9.16, 5.7, 7.93], [6.09, 7.47, 0.9], [2.56, 7.42, 9.1], [10.16, 5.44, 1.66], [2.77, 7.96, 6.22], [1.65, 0.93, 8.4], [9.79, 0.68, 4.14], [0.45, 9.95, 2.29], [1.41, 1.41, 3.37], [7.97, 3.36, 0.64], [6.46, 5.78, 7.45], [7.57, 6.86, 9.67], [5.55, 5.23, 10.46]], "Si": [[8.09, 0.62, 1.85], [4.86, 0.12, 9.07], [4.09, 4.8, 3.82], [7.03, 3.29, 1.98], [0.05, 0.71, 2.85], [6.9, 10.24, 4.55], [4.51, 4.66, 0.94], [6.06, 6.75, 10.2], [10.21, 6.98, 7.85], [9.28, 2.72, 8.16], [4.07, 2.18, 2.11], [2.2, 10.29, 7.71], [10.17, 7.08, 2.15], [7.97, 5.13, 7.04], [8.8, 7.85, 10.21], [4.28, 9.86, 3.48], [1.25, 2.34, 7.57], [5.45, 7.15, 2.37], [2.14, 9.14, 5.24], [7.72, 0.13, 9.58], [5.11, 5.11, 6.67], [3.41, 0.06, 0.81], [2.51, 6.9, 7.52], [8.67, 7.52, 5.24], [2.17, 3.03, 10.65], [0.23, 4.11, 2.16], [1.7, 8.87, 2.23], [6.91, 5.56, 4.18]]}}, "density": {"method": "The volume that VASP's r²SCAN+rVV10 gave after the learned potential's quench.", "known_error": "It was 4% from the measured density (root mean square) in 45 oxide glasses and dense films.", "g_per_cm3": 3.94}, "thermal_conductivity": {"method": "Calculated by the harmonic theory of Allen and Feldman, in r²SCAN+rVV10 without spin, by our plane-wave PAW DFT code. That relaxed the cell's atoms again at its volume, to 0.003 eV/Å, and found its force constants by perturbation theory, at 500 eV and Γ. They were interpolated to 4×4×4 wavevectors, with the long-ranged forces of the Born charges. A mode's diffusivity sums its couplings to the others by the heat flux, and we gave that sum's delta function a Gaussian's standard deviation of 1.5 meV, which is four spacings of the lower half of the modes. The modes have Bose–Einstein statistics, and the structure is frozen at every temperature. Anharmonicity, the long free paths of sound waves, any electrons' heat and a film's interfaces are left out.", "known_error": "It usually reads low, and it failed its check on films. For about 55 bulk oxide glasses at room temperature, it gave a median 0.8 of the measured value, and 0.65 to 1.1 for eight in ten. About a quarter of those were measured as diffusivities, which we multiplied by our own heat capacities. For 19 oxide and nitride films the median was 0.8 too, but that range was 0.5 to 1.6, and it predicted the changes between one laboratory's films no better than assuming none. In–Zn and In–Ga–Zn oxides read 0.45 to 0.75, and no oxide of Hf or Zr could be checked. Other temperatures are nearly unchecked, and the cold values can be much lower still, as Si₃N₄'s was at 100 K.", "at_300_k_w_per_m_k": 0.969, "along_x_y_and_z_at_300_k_w_per_m_k": [1.03, 0.931, 0.944], "by_temperature_w_per_m_k": {"100 K": 0.381, "150 K": 0.596, "200 K": 0.759, "250 K": 0.88, "300 K": 0.969, "400 K": 1.09, "500 K": 1.16, "600 K": 1.2}}, "dielectric_response": {"method": "Perturbation theory in r²SCAN+rVV10 by our DFT code, on a shifted 2×2×2 mesh, with the ions' part from the harmonic modes at Γ. One soft mode can dominate that part in a cell.", "known_error": "These weren't themselves checked against measurements. In 356 oxide cells both constants were a median 2% above those of a method in VASP, whose static constant erred by about 25% against measured oxides. That one was 1.6 to 1.8 times too high for five of nine films with much La or Zr, and only 0.4 to 0.6 of the four highest measured constants, those of Nb₂O₅, SrTa₂O₆, LaLuO₃ and a bismuth borate.", "electronic_dielectric_constant": 4.03, "static_dielectric_constant": 13.8, "mean_born_charges_e": {"Al": 2.78, "La": 4.07, "N": -2.52, "O": -2.11, "Si": 3.21}}, "run_times": ["r²SCAN+rVV10 relaxation, perturbation theory with a field and Allen–Feldman sums in our DFT code (101 atoms): 389 s on 16 vCPUs (AMD EPYC)."]}